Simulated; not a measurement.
{"formula": "SrCo3Ge2", "space_group": "P6_3/mmc", "property": "magnetic ground state among collinear orders", "method": {"name": "r²SCAN", "program": "dft", "known_error": "On metals of V to Ni other than oxides and halides in our tests, it told rightly whether a magnet has a net moment or is an antiferromagnet in 82 of 96, made strong magnets' net moments 14% too large on average, and gave moments to 13 of 22 that have no magnetic order. Its competing phases and elements may have used any of our builds. Put on one zero, their energies agreed within 0.13 meV per atom in nine of ten, but about one magnetic run in fifty ended in another state."}, "notes": ["The moments are spins alone, and a site's is that within a sphere whose radius is about 0.4 of its atom's shortest bond.", "A label such as Co1 counts that element's sites, in the structure's order.", "r²SCAN puts the magnetic metals Cr, Fe and Co too low in energy beside many of their compounds, so one that has been made can seem unstable, most of all where that element is among its competing phases.", "Plain r²SCAN's moments in the antiferromagnetic metals that we tested were about right where the measured ones are large, but 1 to 2 μB too high where those are about 2 μB or less. Plain r²SCAN also gives moments, small or large, to many metals that have no magnetic order."], "caution": "Some of these results are doubtful; see the notes after them.", "structure": {"cell": {"a": 4.017, "c": 14.609}, "sites": [["Sr", "2b", 0, 0, 0.25], ["Co", "2a", 0, 0, 0], ["Co", "4f", "1/3", "2/3", 0.056], ["Ge", "4f", "1/3", "2/3", 0.605]], "relaxed_in": "r²SCAN", "starting_structure": "a calculated one from the Alexandria database"}, "values": {"magnetic_order": "antiferromagnetic", "kind_of_order_is_decided_in_this_method": true, "net_moment_μB_per_formula_unit": 0.0, "site_moments_μB": {"Co1": [2.09, -2.09], "Co2": [1.31, -1.31]}, "list_of_orders": [{"order": "the ground state's order (spins opposed in none of the Co1–Co2 pairs at 2.46 Å and all of the Co2–Co2 pairs at 5.67 Å)", "energy_meV_per_magnetic_atom": -7.0}, {"order": "parallel spins", "energy_meV_per_magnetic_atom": 0}, {"order": "spins opposed in 1/3 of the Co1–Co2 pairs at 2.46 Å and half of the Co2–Co2 pairs at 5.67 Å", "energy_meV_per_magnetic_atom": 54}]}, "ground_state": {"method": "r²SCAN", "program": "dft", "energy_above_hull_meV_per_atom": 42}, "notes_on_the_results": {"notes": ["By their coarse meshes of k-points, the list's energies can be several meV off.", "Spins are parallel out to 4.92 Å, and opposed in all of the Co2–Co2 pairs at 5.67 Å and in none of the Co1–Co2 pairs at 6.19 Å.", "This is the lowest state found from 20 collinear starts. The list's distances and energies, per Co, are from rougher runs with fewer k-points, on the structure relaxed from parallel spins. With the full k-points, and relaxed only where that promised a gain, this state lies 5.0 meV per Co below parallel spins. Relaxing this order promised next to no gain, so its structure is the one to which the parallel start relaxed. The list leaves out further states, from +63 up."]}}